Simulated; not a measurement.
{"formula": "VNiPt3", "space_group": "C2/c", "property": "altermagnetism and spin splitting", "method": {"name": "r²SCAN", "program": "dft", "known_error": "Its classing of a given order agreed with a second analysis for all 137 antiferromagnets in our tests, so it is as sure as the calculated order and structure."}, "notes": ["In the calculated order, spins are opposed in all of the Ni–V pairs at 2.71 Å and in none at 2.75 Å. The real crystal's pattern can be another.", "The values leave out spin–orbit coupling.", "The remaining notes are on the crystal's structure and ground state.", "r²SCAN can give a metal moments that are too large, or that the real one lacks, and can choose the wrong order."], "values": {"is_altermagnet": false, "largest_spin_moment_within_a_sphere_μB": 1.11}, "structure": {"cell": {"a": 4.624, "b": 13.81, "c": 4.601, "beta": 108.03}, "sites": [["V", "4e", 0, 0.1494, 0.25], ["Ni", "4e", 0, 0.3487, 0.25], ["Pt", "4e", 0, 0.5559, 0.25], ["Pt", "4e", 0, 0.749, 0.25], ["Pt", "4e", 0, 0.9437, 0.25]], "relaxed_in": "r²SCAN", "starting_structure": "a calculated one from the Alexandria database"}, "ground_state": {"method": "r²SCAN", "program": "dft", "energy_above_hull_meV_per_atom": 47, "magnetic_order": "antiferromagnetic"}, "notes_on_the_results": {"notes": ["It isn't an altermagnet, since a translation takes one spin's atoms to the other's, which makes the two spins' bands the same at every k-point. None of the orders that were searched is one."]}}